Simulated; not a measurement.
{"formula": "Sm3FeAlS7", "space_group": "P6_3", "property": "lattice thermal conductivity", "of": {"temperature_K": 600}, "method": {"name": "the phonons' Boltzmann equation with three-phonon, four-phonon and isotope scattering but none by spins, and wave-like tunnelling between branches, on forces from r²SCAN", "program": "Our DFT code, phono3py 4.13 and FourPhonon 1.3, with our own scripts for the force constants", "known_error": "In our tests near 300 K, some in PBEsol, crystals that were too anharmonic for this method or had imaginary modes came out at 0.3 to 4 times the measured value."}, "notes": ["The crystal is taken as perfectly ordered, and any mixing of its elements on one kind of site, as in a solid solution, would usually lower the conductivity, and greatly if their masses differ widely.", "The forces are those of the antiferromagnetic state that was calculated, at 0 K. Heat that the spins carry is left out, and so is their scattering of phonons. That scattering would lower the lattice's part, above all where the spins are disordered. In our test at 300 K, MnF₂, MnO and MnTe, and NiO and Fe₂O₃ with a U, came out at 0.7 to 1.4 times their measured conductivities, but Cr₂O₃ at 3.4 times.", "An element's sites are numbered in the order in which the structure lists them.", "Wavevectors q are in the reciprocal axes of the conventional cell.", "Our tests of these vibrations against measurement had no crystal with a partly filled 4f shell in the core.", "The remaining notes are on the crystal's structure and ground state.", "Sm is calculated as trivalent, with its 4f electrons held in the core, so their moment and levels are left out. Its PAW file is pslibrary's, regenerated with an added f projector that was set by agreement with VASP.", "Sm's empty 4f level may really lie below the conduction band, and narrow the gap.", "r²SCAN can choose the wrong magnetic order, or give one to a crystal that really has none."], "caution": "Some of these results are doubtful; see the notes after them.", "values": {"conductivity_W_per_m_K": null}, "structure": {"cell": {"a": 9.79, "c": 6.169}, "sites": [["Sm", "6c", 0.1528, 0.377, 0], ["Fe", "2a", 0, 0, 0.3202], ["Al", "2b", "1/3", "2/3", 0.4231], ["S", "2b", "1/3", "2/3", 0.784], ["S", "6c", 0.0935, 0.5714, 0.2738], ["S", "6c", 0.0985, 0.2347, 0.5797]], "relaxed_in": "r²SCAN", "starting_structure": "a calculated one from the Materials Project"}, "ground_state": {"method": "r²SCAN", "program": "our DFT code", "energy_above_hull_meV_per_atom": 3, "magnetic_order_without_4f_moments": "antiferromagnetic"}, "notes_on_the_results": {"notes": ["The conductivity isn't settled, since at 600 K the calculated widths of its phonons are on average 17.0% of their frequencies, counting none as over 100%, and we trust this perturbation theory only up to 8%. Without four-phonon scattering, whose calculated rates are unsure once they are so high, the mean width would be 11.1%. The fitted force constants give no imaginary phonon.", "The solution itself came to 0.48 W/(m K), as a mean over directions. That and the figures below may be far off, and count as no values. In our tests, crystals that were too anharmonic mostly came out at 0.4 to 0.9 times their measured conductivities, but CuI at 4 times. The force constants were fitted to the forces in 58 randomly displaced supercells, with Born charges found by perturbation theory in our DFT code with PBEsol+U, on the crystal as relaxed in that, with a U of 3.5 eV on Fe.", "By direction, the solution came to 0.43 W/(m K) in the plane of a and b, and 0.57 along c.", "The heat capacity is 1.89 MJ/(m³ K). In displacements as large as classical thermal motion's, the cubic forces are 26% of the harmonic ones. The strongest bonds set that figure, which says little of a loosely held atom. Over all the modes, most of which carry little heat, the phonons' widths are on average 17.0% of their frequencies, and would be 11.1% without four-phonon scattering. Four-phonon collisions make 31% of the scattering of those that carry the heat.", "Half of the heat is carried by phonons below 35 cm⁻¹, and nine tenths below 183, in a spectrum that reaches 491 and whose widest gap runs from 367 to 435. Half is carried by free paths of over 3.0 nm, in modes that hold 0.42% of the heat capacity. Half is carried by phonons that are faster than 2.1 km/s, and half by those that live longer than 1.0 ps. These medians follow whichever modes still carry the heat, so more scattering can raise them.", "By frequency, in steps of 25 cm⁻¹ from zero, the shares of the heat are 24, 41, 12, 4, 2, 3, 2, 3, 2 and 2%, with 4% above 250. By branch, counted from the lowest at each wavevector, the first 6 carry 7, 33, 27, 2, 2 and 3%, and the other 66 together 27%.", "These are the 8 modes with the largest shares of the heat on this mesh of 225 wavevectors, each with its number of equivalent wavevectors, its frequency, speed and lifetime, and their joint share: branch 3 at q = (0, 0, 1/9), ×2, 27 cm⁻¹, 4.4 km/s, 10 ps, 14.5%; branch 2 at q = (1/5, 0, 0), ×6, 21 cm⁻¹, 2.6 km/s, 5.5 ps, 10.4%; branch 3 at q = (1/5, 0, 1/9), ×12, 43 cm⁻¹, 3.7 km/s, 1.0 ps, 6.5%; branch 2 at q = (0, 0, 1/9), ×2, 17 cm⁻¹, 2.8 km/s, 9.9 ps, 5.4%; branch 2 at q = (1/5, 0, 1/9), ×12, 21 cm⁻¹, 2.1 km/s, 2.4 ps, 4.8%; branch 3 at q = (1/5, 0, 0), ×6, 31 cm⁻¹, 3.6 km/s, 0.82 ps, 3.0%; branch 2 at q = (1/5, 1/5, 0), ×6, 35 cm⁻¹, 2.4 km/s, 2.1 ps, 2.5%; branch 2 at q = (2/5, 0, 1/9), ×12, 37 cm⁻¹, 2.1 km/s, 1.4 ps, 2.3%. The modes nearest Γ also stand for the longer waves that the mesh misses, so their shares, and those of the lowest frequencies, depend on the mesh. The four-phonon rates are sampled at random, so the lifetime and share of a mode that is scattered mostly that way can be far off.", "It would be 18% higher without four-phonon scattering, 1% higher with one isotope of each element, and the same by relaxation times, which treat every collision as resisting the flow. Tunnelling between modes gives 69% of it, or 0.33 W/(m K), which is left out of the shares of the heat above. Our own correction for the longest sound waves, which phono3py's mesh samples poorly, gives 5% of the conductivity. In grains of 100 nm, whose walls scatter every phonon, it is 0.46 W/(m K), or 96% as much. That includes 0.33 W/(m K) of tunnelling, which was calculated again with the walls' scattering added to the modes' widths. Of the heat in those grains, tunnelling aside, half is carried below 40 cm⁻¹ and nine tenths below 191, and the lowest three branches carry 63%. With tunnelling, the conductivity within such a grain is 0.42 W/(m K) along a, 0.42 along b and 0.54 along c. Tunnelling isn't calculated again for the mean values without four-phonon scattering and with one isotope of each element, but is held at 0.33 W/(m K).", "By the fitted force constants, the lowest optical mode at Γ is 49 cm⁻¹, moving the atoms mostly perpendicular to c, with 87% of its kinetic energy on Sm and 12% on S; and the lowest mode of the waves that double the cell, at M, is 23 cm⁻¹, moving the atoms mostly perpendicular to c, with 74% of its kinetic energy on Sm and 20% on S (10% on S2). Under 40 cm⁻¹ the fit can be off by tens of cm⁻¹, and can hide a weak instability. A mode can be low because its atoms are heavy, so these shares needn't show which atom is held most loosely.", "At 600 K its phonons are strongly damped. Heat then also shifts their frequencies, which is left out, and can change the value by a third or more. The 4f levels of Sm, which scatter phonons and hold heat in a real crystal, are left out.", "A separate calculation of its harmonic spectrum, by frozen waves, found no imaginary mode at its own wavevectors.", "The remaining notes are on the crystal's structure and ground state.", "A distortion to a lower symmetry strains the crystal by up to 0.5% and shifts atoms by up to 0.04 Å, which is averaged out in the structure that is given.", "Without a U, the gap in r²SCAN of a compound with moments on an open d shell can be several times too narrow."]}, "run_times": {"this_property": ["Drawing of randomly displaced supercells: 2 s on 4 vCPUs (AMD EPYC).", "Our DFT code, r²SCAN single point, 53 runs (spin-polarised): from 2.1 min (72 atoms, 4 k-points) to 23 min (120 atoms, 2 k-points) on 4 vCPUs, summing to 6.9 h.", "Our DFT code, r²SCAN single point, 6 runs (120 atoms, spin-polarised): from 66 s (3 k-points) to 9.5 min (12 k-points) on 16 vCPUs (AMD EPYC), summing to 23 min.", "Our DFT code, r²SCAN single point, 3 runs (spin-polarised): from 7 s to 8 s (both of those: 120 atoms, 3 k-points) on one H100 GPU, summing to 23 s.", "Our DFT code, PBEsol+U single point, 4 runs (24 atoms, spin-polarised): from 19 s (12 k-points, light settings) to 81 s (24 k-points) on 4 vCPUs, summing to 2.7 min.", "Our DFT code, PBEsol+U search for the lowest filling of the orbitals, 2 runs (24 atoms, 9 k-points, spin-polarised, light settings): 31 to 54 s each on 4 vCPUs (Intel Xeon).", "Our DFT code, PBEsol+U relaxation, 2 runs (24 atoms, spin-polarised): 24 s (80 k-points, 2 steps) and 51 s (24 k-points, 13 steps) on one H100 GPU.", "Our DFT code, PBEsol+U single point with band energies (24 atoms, 80 k-points, bands at 107 k-points, spin-polarised): 2.4 min on 16 vCPUs (AMD EPYC).", "Our DFT code, PBEsol+U single point with band energies, 2 runs (24 atoms, 80 k-points, spin-polarised): 10 min (bands at 96 k-points) and 15 min (bands at 60 k-points) on 4 vCPUs (Intel Xeon).", "Our DFT code, PBEsol+U DFPT permittivity and Born charges with their ground state (24 atoms, 36 k-points, 288-point k-mesh for the field's response in a reduced basis, spin-polarised): 6.5 min on one H100 GPU.", "phono3py and FourPhonon, phonon Boltzmann transport with three-phonon scattering and randomly sampled four-phonon processes, after a fit of force constants to given forces (24 atoms, 225 three-phonon q-points): 2.9 min on 16 vCPUs (AMD EPYC).", "Together these used 37 vCPU-hours and 8.2 min of an H100."]}}